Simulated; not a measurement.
{"formula": "Rb2Ag4S3", "space_group": "C2/m", "property": "spin–orbit splittings at the band edges", "method": {"name": "r²SCAN with spin–orbit coupling", "program": "dft", "known_error": "In our tests on 11 semiconductors with no atom heavier than tellurium, r²SCAN's split-off energies were typically 5% under the measured ones (in Carrier and Wei, arXiv:cond-mat/0403409), while its gaps are usually too narrow, and its spin splittings have had only one test against measurement (Sakano et al., arXiv:1205.3005)."}, "notes": ["The bands, and so the gap, were made self-consistent with spin–orbit coupling, with no atom moved.", "The crystal has an inversion, which with time reversal keeps every level twofold, so no band's spins are split.", "The remaining notes are on the crystal's structure and ground state.", "r²SCAN puts Cu's and Ag's filled d levels too high, so such a compound's gap is typically 0.6 to 1.1 eV too narrow, and can close."], "values": {"r²SCAN_gap_without_the_coupling_eV": 0.44, "r²SCAN_gap_with_the_coupling_eV": 0.43, "valence_top_at": "Γ", "conduction_bottom_at": "Γ", "valence_spin_splitting_meV": 0, "valence_spin_splitting_coefficient_α_eV_Å": 0, "conduction_spin_splitting_meV": 0, "conduction_spin_splitting_coefficient_α_eV_Å": 0}, "structure": {"cell": {"a": 18.093, "b": 4.3, "c": 11.851, "beta": 108.39}, "sites": [["Rb", "4i", 0.1688, 0, 0.3407], ["Rb", "4i", 0.3113, 0, 0.1581], ["Ag", "4i", 0.0841, 0, 0.5833], ["Ag", "4i", 0.0873, 0, 0.0079], ["Ag", "4i", 0.4813, 0, 0.8688], ["Ag", "4i", 0.4882, 0, 0.6258], ["S", "4i", 0.0324, 0, 0.7742], ["S", "4i", 0.347, 0, 0.8929], ["S", "4i", 0.3614, 0, 0.4596]], "relaxed_in": "r²SCAN", "starting_structure": "a calculated one from the Materials Project"}, "ground_state": {"method": "r²SCAN", "program": "dft", "energy_above_hull_meV_per_atom": 1, "magnetic_order": "none"}, "notes_on_the_results": {"notes": ["Without the coupling, neither edge is a threefold level that lies clear of the other bands, so no split-off energy is given."]}, "run_times": {"this_property": ["r²SCAN+SOC single point with band energies (18 atoms, 60 k-points, with a search for the band edges over many further k-points): 38 s on 16 vCPUs (AMD EPYC)."]}}